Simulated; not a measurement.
{"series": "Core levels of the products of the adsorption of oxidants on α-cristobalite SiO₂(101) with 2.4 OSiMe₃ and 2.4 OH per nm²", "what_changes": "the oxidant", "about": "These values are gathered from the members' own records, and the series may have further members that aren't given here. A pair of members is compared in the methods that have both. The methods disagree on it if two put it in opposite orders, each by more than any stated margin, and it's otherwise too close to tell if one is within that margin. Signs are counted likewise. A percentage is null where the mean size is within the margin. Agreement between methods doesn't show that they're right.", "quantities": [{"quantity": "O 1s binding energy from the clean face's vacuum level, in eV", "methods_and_checks": ["Plane-wave PAW DFT in VASP 6.6.1, as the difference of total energies with and without a core hole, corrected on a surface for the hole's periodic images. Each functional takes the same structure, which r²SCAN+rVV10 in our DFT code relaxed, mostly from a learned potential's proposal. Each element's binding energies are tied to one measured line, so the functionals' agreement on their size shows little, and it's their changes between members that test them. The runs have a frozen core, and on our test molecules r²SCAN's 2p shifts of Al, Si, P and S were on average 6 to 7% larger than all-electron PySCF's, by up to 0.6 eV, and some metals' were off by as large a share or more. A small shift whose initial- and final-state parts nearly cancel can be off by a larger one. A member with unlike atoms of an element gives the sort that its note names. Unless the quantity names an element, that atom can be of another element from one member to the next, as the one that binds comes first. Outside metals each face has its own zero, its vacuum level, so a change of binding energy between faces includes that of their potentials, and spectra wouldn't show it as it stands. Members can differ in their site and coverage, and their own records have the known errors."], "members": [{"member": "H2O2", "note": "1s of O in OH, bonded to H, and to Si of the surface; its sort is unchecked against measurements", "r²SCAN": 536.25, "HSE06": 536.19, "PBEsol": 536.21}, {"member": "O2", "note": "1s of O in O2, bonded to O, and to C of the surface; its own record has a doubt; its sort is unchecked against measurements. Its energy was slow to settle, probably as electrons drifted into a level that the hole pulls down, so every functional's value may include some or all of that transfer.", "HSE06": 539.08, "PBEsol": 539.05}, {"member": "O3", "note": "1s of O in O3, bonded to O, and to C of the surface; its own record has a doubt; its sort is unchecked against measurements. Its energy was slow to settle, probably as electrons drifted into a level that the hole pulls down, so every functional's value may include some or all of that transfer.", "r²SCAN": 539.02, "HSE06": 539.1, "PBEsol": 539.05}, {"member": "N2O", "note": "1s of O in N2O, bonded to N, and to Si of the surface; its sort is unchecked against measurements", "r²SCAN": 537.43, "HSE06": 537.43, "PBEsol": 537.5}, {"member": "CO2", "note": "1s of O in CO2, bonded to C, and to Si of the surface; its sort is unchecked against measurements", "r²SCAN": 538.03, "HSE06": 538.02, "PBEsol": 538.04}]}, {"quantity": "shift of the named atom's line from the free molecule's, in eV", "methods_and_checks": ["Plane-wave PAW DFT in VASP 6.6.1, as the difference of total energies with and without a core hole, corrected on a surface for the hole's periodic images. Each functional takes the same structure, which r²SCAN+rVV10 in our DFT code relaxed, mostly from a learned potential's proposal. Each element's binding energies are tied to one measured line, so the functionals' agreement on their size shows little, and it's their changes between members that test them. The runs have a frozen core, and on our test molecules r²SCAN's 2p shifts of Al, Si, P and S were on average 6 to 7% larger than all-electron PySCF's, by up to 0.6 eV, and some metals' were off by as large a share or more. A small shift whose initial- and final-state parts nearly cancel can be off by a larger one. A member with unlike atoms of an element gives the sort that its note names. Unless the quantity names an element, that atom can be of another element from one member to the next, as the one that binds comes first. Outside metals each face has its own zero, its vacuum level, so a change of binding energy between faces includes that of their potentials, and spectra wouldn't show it as it stands. Members can differ in their site and coverage, and their own records have the known errors."], "members": [{"member": "H2O2", "note": "1s of O in OH, bonded to H, and to Si of the surface; counted from free H2O2's O bonded to H and O; its sort is unchecked against measurements", "r²SCAN": -4.63, "HSE06": -4.7, "PBEsol": -4.76}, {"member": "O3", "note": "1s of O in O3, bonded to O, and to C of the surface; counted from free O3's O bonded to O; its own record has a doubt; its sort is unchecked against measurements. Its energy was slow to settle, probably as electrons drifted into a level that the hole pulls down, so every functional's value may include some or all of that transfer.", "r²SCAN": -2.73, "HSE06": -2.66, "PBEsol": -2.72}, {"member": "N2O", "note": "1s of O in N2O, bonded to N, and to Si of the surface; counted from free N2O's O bonded to N; its sort is unchecked against measurements", "r²SCAN": -4.37, "HSE06": -4.26, "PBEsol": -4.32}, {"member": "CO2", "note": "1s of O in CO2, bonded to C, and to Si of the surface; counted from free CO2's O bonded to C; its sort is unchecked against measurements", "r²SCAN": -3.41, "HSE06": -3.41, "PBEsol": -3.38}], "agreement": {"margin": 0.1, "all methods": {"on_each_member's_sign": {"agree": 4, "disagree": 0}, "on_each_pair's_order": {"agree": 6, "disagree": 0}}, "HSE06 against r²SCAN": {"on_each_member's_sign": {"agree": 4, "disagree": 0}, "on_each_pair's_order": {"agree": 6, "disagree": 0}, "mean_difference": 0.0275, "mean_absolute_difference_as_percent_of_the_mean_size": 1.7, "mean_absolute_difference_in_changes_between_members_as_percent_of_their_mean_size": 9.2}, "PBEsol against r²SCAN": {"on_each_member's_sign": {"agree": 4, "disagree": 0}, "on_each_pair's_order": {"agree": 6, "disagree": 0}, "mean_difference": -0.01, "mean_absolute_difference_as_percent_of_the_mean_size": 1.5, "mean_absolute_difference_in_changes_between_members_as_percent_of_their_mean_size": 8.4}}}, {"quantity": "shift from the substrate's own line, of a surface atom that the species has changed, in eV", "methods_and_checks": ["Plane-wave PAW DFT in VASP 6.6.1, as the difference of total energies with and without a core hole, corrected on a surface for the hole's periodic images. Each functional takes the same structure, which r²SCAN+rVV10 in our DFT code relaxed, mostly from a learned potential's proposal. Each element's binding energies are tied to one measured line, so the functionals' agreement on their size shows little, and it's their changes between members that test them. The runs have a frozen core, and on our test molecules r²SCAN's 2p shifts of Al, Si, P and S were on average 6 to 7% larger than all-electron PySCF's, by up to 0.6 eV, and some metals' were off by as large a share or more. A small shift whose initial- and final-state parts nearly cancel can be off by a larger one. A member with unlike atoms of an element gives the sort that its note names. Unless the quantity names an element, that atom can be of another element from one member to the next, as the one that binds comes first. Outside metals each face has its own zero, its vacuum level, so a change of binding energy between faces includes that of their potentials, and spectra wouldn't show it as it stands. Members can differ in their site and coverage, and their own records have the known errors."], "members": [{"member": "H2O2", "note": "2p3/2 of surface Si bonded to O and 2 C, and to O of the species; its sort is unchecked against measurements", "r²SCAN": -1.93, "HSE06": -1.93, "PBEsol": -1.79}, {"member": "O2", "note": "2p3/2 of surface Si bonded to O and 2 C, and to O of the species; its sort is unchecked against measurements", "r²SCAN": -1.2, "HSE06": -1.18, "PBEsol": -1.06}, {"member": "O3", "note": "2p3/2 of surface Si bonded to O and 2 C, and to O of the species; its sort is unchecked against measurements", "r²SCAN": -1.34, "HSE06": -1.31, "PBEsol": -1.21}, {"member": "N2O", "note": "2p3/2 of surface Si bonded to O and 2 C, and to O of the species; its sort is unchecked against measurements", "r²SCAN": -1.39, "HSE06": -1.37, "PBEsol": -1.23}, {"member": "CO2", "note": "2p3/2 of surface Si bonded to O and 2 C, and to O of the species; its sort is unchecked against measurements", "r²SCAN": -0.76, "HSE06": -0.74, "PBEsol": -0.61}], "agreement": {"margin": 0.1, "all methods": {"on_each_member's_sign": {"agree": 5, "disagree": 0}, "on_each_pair's_order": {"agree": 9, "disagree": 0, "too_close_to_tell": 1}}, "HSE06 against r²SCAN": {"on_each_member's_sign": {"agree": 5, "disagree": 0}, "on_each_pair's_order": {"agree": 9, "disagree": 0, "too_close_to_tell": 1}, "mean_difference": 0.018, "mean_absolute_difference_as_percent_of_the_mean_size": 1.4, "mean_absolute_difference_in_changes_between_members_as_percent_of_their_mean_size": 2.4}, "PBEsol against r²SCAN": {"on_each_member's_sign": {"agree": 5, "disagree": 0}, "on_each_pair's_order": {"agree": 9, "disagree": 0, "too_close_to_tell": 1}, "mean_difference": 0.144, "mean_absolute_difference_as_percent_of_the_mean_size": 10.9, "mean_absolute_difference_in_changes_between_members_as_percent_of_their_mean_size": 2.8}}}]}